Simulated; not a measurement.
{"formula": "YSc2ZnO", "space_group": "P4/mmm", "property": "relaxed structure and formation energy", "method": {"name": "r²SCAN", "program": "dft", "known_error": "On compounds other than oxides and halides in our tests, it missed measured formation enthalpies by 0.06 eV per atom and volumes by 1.6% on average. Its competing phases and elements may have used any of our builds. Put on one zero, their energies agreed within 0.13 meV per atom in nine of ten, but about one magnetic run in fifty ended in another state."}, "notes": ["A learned potential took the relaxation's first steps, and DFT finished it. No distortion of lower symmetry was looked for, except any that an order of spins or orbitals brings, so the crystal may be unstable against one.", "The hull is built from a list of measured and predicted phases of these elements, in the same method. Most of those were relaxed by a learned potential and then loosely by DFT, which in a few left the potential's cell as it was.", "In our tests the cohesive energies of 22 transition metals missed by 0.4 eV per atom on average, and a compound carries its elements' errors in proportion.", "The states at the Fermi level are averaged over about 0.1 eV.", "Our list of phases has no other structure of this formula, so none was compared."], "values": {"formation_energy_eV_per_atom": -1.45, "energy_above_hull_meV_per_atom": 45, "cohesive_energy_eV_per_atom": 4.75, "band_gap_eV": 0.0, "states_at_fermi_level_per_eV_per_atom": 0.42, "unenhanced_sommerfeld_coefficient_mJ_per_K2_per_mol_of_atoms": 1.0, "density_g_per_cm3": 4.81, "volume_Å3_per_atom": 17.95, "magnetic_order": "none", "dimensions_of_bonding": 3, "is_polar": false, "nearest_neighbours_Å": {"Sc–O": 2.2, "Y–O": 2.32, "Y–Zn": 3.11}, "neighbours": {"Y": "2 O at 2.32 Å (180° apart), 4 Zn at 3.11 Å and 8 Sc at 3.20 Å", "Sc": "2 O at 2.20 Å (180° apart), 4 Sc at 3.11 Å, 4 Y at 3.20 Å and 4 Zn at 3.20 Å", "Zn": "4 Y at 3.11 Å and 8 Sc at 3.20 Å [cuboctahedron]", "O": "4 Sc at 2.20 Å and 2 Y at 2.32 Å [OSc₄Y₂ octahedron]"}, "lowest_mixture_of_other_formulas": [{"formula": "Sc3ZnO", "space_group": "Pm-3m", "share_of_atoms": 0.667, "formation_energy_eV_per_atom": -1.517, "structure_is_from": "OQMD"}, {"formula": "Y2Zn", "space_group": "Pnma", "share_of_atoms": 0.2, "formation_energy_eV_per_atom": -0.273, "structure_is_from": "OQMD"}, {"formula": "Y2O3", "space_group": "Ia-3", "share_of_atoms": 0.111, "formation_energy_eV_per_atom": -3.871, "structure_is_from": "the Materials Project"}, {"formula": "Y", "share_of_atoms": 0.022}], "energy_above_that_mixture_meV_per_atom": 45}, "structure": {"cell": {"a": 4.394, "c": 4.648}, "sites": [["Y", "1a", 0, 0, 0], ["Sc", "2e", 0, 0.5, 0.5], ["Zn", "1c", 0.5, 0.5, 0], ["O", "1b", 0, 0, 0.5]], "relaxed_in": "r²SCAN", "before_relaxation": {"source": "a calculated one from the Alexandria database", "space_group": "P4/mmm", "cell": {"a": 4.42, "c": 4.686}, "sites": [["Y", "1a", 0, 0, 0], ["Sc", "2e", 0, 0.5, 0.5], ["Zn", "1c", 0.5, 0.5, 0], ["O", "1b", 0, 0, 0.5]]}}, "notes_on_the_results": {"notes": ["The formation energy is relative to hcp Y (ferromagnetic in r²SCAN, unlike the real metal; the moments lower that metal by about 40 meV per Y atom), hcp Sc (ferromagnetic in r²SCAN, unlike the real metal; the moments lower that metal by about 40 meV per Sc atom), hcp Zn and O₂ molecules.", "No lower state came from starting with parallel or opposed spins. The first, coarse run had moments, which died in the relaxation."]}, "run_times": {"relaxation_and_ground_state": ["The learned potential PET-MAD, first guess at the structure, which DFT may not use (5 atoms): 9 s on 4 vCPUs (AMD EPYC).", "r²SCAN single point, 13 runs: from 5 s (5 atoms, 320 k-points, light settings) to 16 s (10 atoms, 160 k-points, spin-polarised, light settings) on 4 vCPUs (AMD EPYC), summing to 2.0 min.", "r²SCAN relaxation, 2 runs (5 atoms, 400 k-points, spin-polarised, 5 steps): 17 to 18 s each on 4 vCPUs (AMD EPYC).", "r²SCAN single point with band energies (5 atoms, 490 k-points, bands at 234 k-points): 11 s on 4 vCPUs (AMD EPYC).", "Together these used 12 vCPU-minutes."]}}